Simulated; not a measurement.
{"formula": "Mg4Pt3Au", "space_group": "P4/mmm", "property": "relaxed structure and formation energy", "method": {"name": "r²SCAN", "program": "our DFT code", "known_error": "On alloys and other crystals with few anions or none in our tests, it missed measured formation enthalpies by 0.05 eV per atom and volumes by 1.5% on average. Its competing phases and elements may have used any of our builds. Put on one zero, their energies agreed within 0.13 meV per atom in nine of ten, but about one magnetic run in fifty ended in another state."}, "notes": ["A learned potential took the relaxation's first steps, and DFT finished it. No distortion of lower symmetry was looked for, except any that an order of spins or orbitals brings, so the crystal may be unstable against one.", "The values with spin–orbit coupling rest on a further run, with no atom moved. All the others leave it out. In our tests on six compounds, our DFT code and VASP differed by 0.01 eV per atom on average in the coupling's effect on the formation energy.", "The hull is built from a list of measured and predicted phases of these elements, in the same method. Most of those were relaxed by a learned potential and then loosely by DFT, which in a few left the potential's cell as it was.", "In our tests the cohesive energies of 22 transition metals missed by 0.4 eV per atom on average, and a compound carries its elements' errors in proportion.", "The states at the Fermi level are averaged over about 0.1 eV.", "A label such as Mg1 counts that element's sites, in the structure's order.", "The formation energy is relative to hcp Mg, fcc Pt and fcc Au.", "Our list of phases has no other structure of this formula, so none was compared."], "structure": {"cell": {"a": 3.018, "c": 14.001}, "sites": [["Mg", "2g", 0, 0, 0.1217], ["Mg", "2g", 0, 0, 0.3648], ["Pt", "1c", 0.5, 0.5, 0], ["Pt", "2h", 0.5, 0.5, 0.2449], ["Au", "1d", 0.5, 0.5, 0.5]], "relaxed_in": "r²SCAN", "before_relaxation": {"source": "a guess, made by putting other elements into another crystal's structure, and relaxing or resizing it with learned potentials", "space_group": "P4/mmm", "cell": {"a": 3.02, "c": 14.014}, "sites": [["Mg", "2g", 0, 0, 0.1213], ["Mg", "2g", 0, 0, 0.3639], ["Pt", "1c", 0.5, 0.5, 0], ["Pt", "2h", 0.5, 0.5, 0.2439], ["Au", "1d", 0.5, 0.5, 0.5]]}}, "values": {"formation_energy_eV_per_atom": -0.83, "energy_above_hull_meV_per_atom": 7, "cohesive_energy_eV_per_atom": 4.24, "band_gap_eV": 0.0, "states_at_fermi_level_per_eV_per_atom": 0.22, "unenhanced_sommerfeld_coefficient_mJ_per_K2_per_mol_of_atoms": 0.53, "density_g_per_cm3": 11.45, "volume_Å3_per_atom": 15.94, "magnetic_order": "none", "formation_energy_with_spin_orbit_eV_per_atom": -0.802, "band_gap_with_spin_orbit_eV": 0.0, "states_at_fermi_level_with_spin_orbit_per_eV_per_atom": 0.22, "dimensions_of_bonding": 3, "is_polar": false, "nearest_neighbours_Å": {"Mg–Pt": 2.72, "Mg–Au": 2.85}, "neighbours": {"Mg1": "8 Pt (4 at 2.73 and 4 at 2.74 Å) and 4 Mg at 3.02 Å", "Mg2": "4 Pt at 2.72 Å, 4 Au at 2.85 Å and 4 Mg at 3.02 Å", "Pt1": "8 Mg at 2.73 Å and 4 Pt at 3.02 Å", "Pt2": "8 Mg (4 at 2.72 and 4 at 2.74 Å) and 4 Pt at 3.02 Å", "Au": "8 Mg at 2.85 Å and 4 Au at 3.02 Å [cuboctahedron]"}, "shortest_distances_of_other_pairs_Å": {"Pt–Au": 3.57}, "lowest_mixture_of_other_formulas": [{"formula": "MgPt", "space_group": "P4/mmm", "share_of_atoms": 0.75, "formation_energy_eV_per_atom": -0.912, "structure_is_by_analogy": true}, {"formula": "MgAu", "space_group": "Pm-3m", "share_of_atoms": 0.25, "formation_energy_eV_per_atom": -0.61, "structure_is_from": "the Materials Project"}], "energy_above_that_mixture_meV_per_atom": 7}, "notes_on_the_results": {"notes": ["The relaxed crystal is itself among the listed phases, one built by analogy with a form of Pt₃AuZn₄.", "No lower state came from starting with parallel spins."]}, "run_times": {"relaxation_and_ground_state": ["The learned potential PET-MAD, first guess at the structure, which DFT may not use (8 atoms): 16 s on 4 vCPUs (AMD EPYC).", "Our DFT code, r²SCAN single point, 5 runs (8 atoms): from 7 s (256 k-points, light settings) to 13 s (676 k-points) on 4 vCPUs (AMD EPYC), summing to 49 s.", "Our DFT code, r²SCAN relaxation (8 atoms, 288 k-points, 5 steps): 16 s on 4 vCPUs (AMD EPYC).", "Our DFT code, r²SCAN relaxation (8 atoms, 676 k-points, 5 steps): 12 s on 16 vCPUs (AMD EPYC).", "Our DFT code, r²SCAN single point with band energies (8 atoms, 324 k-points, bands at 198 k-points): 21 s on 4 vCPUs (AMD EPYC).", "Our DFT code, r²SCAN single point with density of states (8 atoms, 162 k-points, 1,296-point k-mesh for the density of states): 9 s on 4 vCPUs (AMD EPYC).", "Our DFT code, r²SCAN+SOC single point with density of states (8 atoms, 162 k-points, 1,296-point k-mesh for the density of states): 24 s on 16 vCPUs (AMD EPYC).", "Together these used 17 vCPU-minutes."]}}